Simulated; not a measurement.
{"formula": "Si3C", "space_group": "P-4m2", "property": "vacancy", "of": {"defect": "Si vacancy", "site": ["Si", "1a", 0, 0, 0], "charge": 0}, "method": {"name": "r²SCAN supercell, relaxed in a fixed cell", "program": "dft", "known_error": "In 25 pure metals the vacancy's energy was 0.3 eV from the measured one on average and up to 1.1 eV off; no alloy or metallic compound was checked, and of magnetic compounds only two oxides, whose O vacancies were 0.3 and 0.9 eV too high."}, "notes": ["It is in a supercell of 64 atoms that repeats every 10.0 Å.", "Its cell was run without spin, so no moment was looked for.", "An element's sites are numbered in the order in which the structure lists them."], "structure": {"cell": {"a": 3.429, "c": 5}, "sites": [["Si", "1a", 0, 0, 0], ["Si", "2g", 0, 0.5, 0.297], ["C", "1c", 0.5, 0.5, 0.5]], "relaxed_in": "r²SCAN", "starting_structure": "an ordered model of a disordered alloy, made by putting other elements into a structure from the Materials Project or the Crystallography Open Database and relaxing it with the learned potential PET-OMat"}, "values": {"formation_energy_with_its_atom_put_in_its_element_eV": -0.44, "the_same_with_no_atom_moved_eV": 2.03, "element_as": "Si (space group Fd-3m)", "change_of_net_moment_muB": null}, "ground_state": {"method": "r²SCAN", "program": "dft", "energy_above_hull_meV_per_atom": 412, "magnetic_order": "none"}, "notes_on_the_results": {"notes": ["Of the sites that DFT relaxed, the cheapest is Si1. Since its energy is below zero, the perfect crystal would give up some Si to the element.", "Relaxing moves the nearest atoms: 4 Si by 0.23 Å inwards on average. The distances that shorten by 0.4 Å or more, to under 3.6 Å, are 2 Si–Si from 3.43 to 2.64 Å.", "A learned potential (PET-OMat) gave DFT its first guess, and found no other low minimum by pushing the atoms around this vacancy. From the undistorted crystal, DFT reached the same energy. A further site was relaxed only with that potential, which puts Si2 higher, though it can misrank them."]}, "run_times": {"this_property": ["The learned potential PET-OMat, relaxations of a supercell with a vacancy (63 atoms, 2 defect positions): 25 s on 16 vCPUs (Intel Xeon).", "r²SCAN relaxation in a fixed cell, 3 runs (3×3×3 k-mesh): from 17 s (63 atoms, 7 steps) to 21 s (63 atoms, 5 steps) on 16 vCPUs (AMD EPYC), summing to 57 s.", "r²SCAN single point, 2 runs (4 atoms): 5 s (432 k-points) and 12 s (3,072 k-points) on 4 vCPUs (AMD EPYC).", "r²SCAN single point, 2 runs (63 atoms): 14 s (3×3×3 k-mesh) and 48 s (192 k-points) on 16 vCPUs (AMD EPYC).", "Together these used 40 vCPU-minutes.", "Its runs, timed or not, include those on the perfect crystal, but not any shared ones behind its element's energy."]}}